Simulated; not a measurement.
{"formula": "KNaIn2Br8", "space_group": "I-4m2", "property": "relaxed structure and formation energy", "method": {"name": "r²SCAN+rVV10", "program": "dft"}, "notes": ["A learned potential took the relaxation's first steps, and DFT finished it. No distortion of lower symmetry was looked for, except any that an order of spins or orbitals brings, so the crystal may be unstable against one.", "The hull is built from a list of measured and predicted phases of these elements, in the same method. Most of those were relaxed by a learned potential and then loosely by DFT, which in a few left the potential's cell as it was.", "A label such as In1 counts that element's sites, in the structure's order.", "The formation energy is relative to bcc K, bcc Na, fcc In and solid Br₂.", "Our list of phases has no other structure of this formula, so none was compared.", "The gap of a halide in r²SCAN+rVV10 is typically 25 to 35% too narrow, by our tests."], "structure": {"cell": {"a": 10.168, "c": 8.651}, "sites": [["K", "2a", 0, 0, 0], ["Na", "2c", 0, 0.5, 0.25], ["In", "2b", 0, 0, 0.5], ["In", "2d", 0, 0.5, 0.75], ["Br", "8i", 0.1955, 0, 0.6786], ["Br", "8i", 0.3129, 0, 0.0607]], "relaxed_in": "r²SCAN+rVV10", "before_relaxation": {"source": "a calculated one from the Alexandria database", "space_group": "I-4m2", "cell": {"a": 10.906, "c": 8.559}, "sites": [["K", "2a", 0, 0, 0], ["Na", "2c", 0, 0.5, 0.25], ["In", "2b", 0, 0, 0.5], ["In", "2d", 0, 0.5, 0.75], ["Br", "8i", 0.1855, 0, 0.6803], ["Br", "8i", 0.3236, 0, 0.0545]]}}, "values": {"formation_energy_eV_per_atom": -1.233, "energy_above_hull_meV_per_atom": 77, "cohesive_energy_eV_per_atom": 2.83, "band_gap_eV": 3.35, "gap_is_direct": true, "least_direct_gap_eV": 3.35, "density_g_per_cm3": 3.46, "volume_Å3_per_atom": 37.27, "magnetic_order": "none", "dimensions_of_bonding": 3, "is_polar": false, "nearest_neighbours_Å": {"In–Br": 2.51, "Na–Br": 3.16, "K–Br": 3.22}, "neighbours": {"K": "8 Br (4 at 3.22 and 4 at 3.42 Å)", "Na": "8 Br (4 at 3.16 and 4 at 3.29 Å) [distorted NaBr₈ triangular dodecahedron]", "In1": "4 Br at 2.52 Å [InBr₄ tetrahedron, angles 104 to 112°]", "In2": "4 Br at 2.51 Å [InBr₄ tetrahedron, angles 99 to 115°]", "Br1": "1 In at 2.52 Å, 1 Na at 3.16 Å and 1 K at 3.42 Å", "Br2": "1 In at 2.51 Å, 1 K at 3.22 Å and 1 Na at 3.29 Å"}, "lowest_mixture_of_other_formulas": [{"formula": "InBr3", "space_group": "C2/m", "share_of_atoms": 0.5, "formation_energy_eV_per_atom": -1.007, "structure_is_from": "the Materials Project"}, {"formula": "K2NaInBr6", "space_group": "P2_1/c", "share_of_atoms": 0.417, "formation_energy_eV_per_atom": -1.576, "structure_is_from": "Alexandria"}, {"formula": "NaBr", "space_group": "Fm-3m", "share_of_atoms": 0.083, "formation_energy_eV_per_atom": -1.8, "structure_is_from": "the Materials Project"}], "energy_above_that_mixture_meV_per_atom": 77}, "notes_on_the_results": {"notes": ["Through its 8 Br, Na shares edges with 2 In, and corners with 4 In. Through its 4 Br, In1 shares corners with 4 Na. Through its 4 Br, In2 shares edges with 2 Na. That count leaves out K.", "No moments survive from a start with parallel spins.", "The band gap is direct, at Γ."], "on_the_method": {"known_error": "On compounds with a large volume per atom in our tests, it missed measured formation enthalpies by 0.06 eV per atom and volumes by 1.7% on average. Its competing phases and elements may have used any of our builds. Put on one zero, their energies agreed within 0.13 meV per atom in nine of ten, but about one magnetic run in fifty ended in another state."}}, "run_times": {"relaxation_and_ground_state": ["The learned potential PET-MAD, first guess at the structure, which DFT may not use (12 atoms): 10 s on 4 vCPUs (AMD EPYC).", "r²SCAN+rVV10 single point (12 atoms, 3×3×3 k-mesh, spin-polarised): 30 s on 4 vCPUs (Intel Xeon).", "r²SCAN+rVV10 relaxation (12 atoms, 3×3×3 k-mesh, 6 steps): 14 s on 4 vCPUs (AMD EPYC).", "r²SCAN+rVV10 relaxation (12 atoms, 5×5×5 k-mesh, 2 steps): 10 s on 16 vCPUs (Intel Xeon).", "r²SCAN+rVV10 single point with band energies (12 atoms, 3×3×3 k-mesh, bands at 38 k-points): 4 s on 16 vCPUs (AMD EPYC).", "r²SCAN+rVV10 single point with band energies (12 atoms, 3×3×3 k-mesh, bands at 21 k-points): 21 s on 4 vCPUs (Intel Xeon).", "Together these used 8.7 vCPU-minutes."]}}